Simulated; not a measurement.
{"formula": "ZrSi", "space_group": "Cmcm", "property": "phonon-limited electrical resistivity", "method": {"name": "Harmonic phonons and their coupling to the electrons by linear response in r²SCAN, without spin–orbit coupling, and then the Boltzmann equation, whose result our own script scales to the converged plasma energy", "program": "dft", "known_error": "In our tests it gave 0.35 to 1.6 times the measured resistivities of 37 compounds, and typically 0.85 times."}, "notes": ["The mesh of phonons stands for a supercell 11 Å wide. The electrons' smearing of 0.4 eV, with which the phonons were calculated, can hide a weak charge-density wave. For the sums over the Fermi surface, the phonons and their coupling were interpolated onto a much denser mesh.", "The resistivity that is given without an axis is the inverse of the conductivity's mean over directions, the mean free path is a mean too, and the plasma energy a root mean square.", "In our tests on 20 superconductors, λ in r²SCAN was typically 1.5 times the value inferred from experiment."], "values": {"resistivity_300K_microohm_cm": 13, "resistivity_by_axis_300K_microohm_cm": {"a": 15, "b": 14, "c": 11}, "resistivity_rise_300K_percent_per_K": 0.4, "resistivity_77K_microohm_cm": 1.3, "resistivity_of_8nm_wire_along_best_of_three_axes_300K_microohm_cm": 32, "current_weighted_mean_free_path_300K_nm": 19, "drude_lifetime_300K_fs": 27, "electronic_thermal_conductivity_by_wiedemann_franz_300K_W_per_m_K": 55, "plasma_energy_eV": 3.7, "plasma_energy_by_axis_eV": {"a": 3.4, "b": 3.6, "c": 4.0}, "root_mean_square_fermi_speed_1e6_m_per_s": 0.61, "states_of_both_spins_at_fermi_level_per_eV_per_atom": 0.24, "electron_phonon_coupling_lambda": 0.17, "transport_electron_phonon_coupling": 0.17, "phonon_energy_below_which_half_of_the_transport_coupling_lies_meV": 23, "phonon_energy_below_which_half_of_the_resistivity_at_77K_lies_meV": 21}, "measured": ["Measured on ZrSi (B27, Pnma): resistivity 49.4 μΩ cm.", "Measured on ZrSi (phase not stated): resistivity 49.4 μΩ cm (293 K).", "Measured on ZrSi (orthorhombic): resistivity 49.4 μΩ cm.", "Measured on ZrSi (phase not stated): resistivity 49 μΩ cm (298 K)."], "structure": {"cell": {"a": 3.768, "b": 9.945, "c": 3.761}, "sites": [["Zr", "4c", 0, 0.1451, 0.25], ["Si", "4c", 0, 0.4221, 0.25]], "relaxed_in": "r²SCAN", "starting_structure": "a measured one from the Crystallography Open Database"}, "ground_state": {"method": "r²SCAN", "program": "dft", "energy_above_hull_meV_per_atom": 0, "magnetic_order": "none"}, "notes_on_the_results": {"notes": ["In μΩ cm, the resistivity is 1207 times the transport coupling, λ_tr, over the square of the plasma energy in eV, times 0.90 for how fully 300 K excites the phonons, and times 0.98 for the rest: the current favours the states that scatter least, and the bands change within kT of the Fermi level. The rise with temperature and the value at 77 K are by Ziman's formula, which at 77 K lay 10 to 80% above the full Boltzmann equation in our tests.", "The wire is a square one along c, the best of three directions at right angles, whose walls scatter every electron diffusely. Wires in other directions may differ: in our two tests on cubic metals, they gave up to 7% more in NiAl, and about twice as much in ReO₃.", "The mean free path isn't scaled to the converged plasma energy, and its convergence with the mesh for the Fermi surface wasn't checked. With an eighth of the points on the mesh for the Fermi surface, the resistivity comes out 7% higher, and changes by up to 9% along single directions, and the wire's differs by 13%. That is usually mostly the coarser mesh's own error, and no error bar. The full mesh's density of states is within 3% of the converged one. The phonons' own mesh wasn't refined. The phonons were calculated directly at none of the wavevectors that would double the primitive cell, so an instability there could be missed."]}, "run_times": {"this_property": ["r²SCAN single point (4 atoms, 144 k-points): 2 s on 4 vCPUs (Intel Xeon 6975P-C).", "r²SCAN relaxation, 2 runs (4 atoms, 3 steps): 5 s (512 k-points) and 23 s (3,240 k-points) on 4 vCPUs (Intel Xeon 6975P-C).", "r²SCAN DFPT electron–phonon coupling with its ground state, Boltzmann resistivity and Eliashberg equations (4 atoms, 9×9×9 k-mesh, 3×3×3 q-mesh, 22×22×22 fine k- and q-mesh): 25 min on 60 vCPUs (Intel Xeon).", "Together these used 25 vCPU-hours."]}}